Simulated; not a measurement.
{"formula": "CaMg2Cu9", "space_group": "R-3m", "property": "Bader charges", "method": {"name": "r²SCAN, with Bader's analysis of the density", "program": "our DFT code", "known_error": "In our tests on over 100 crystals, our DFT code's and VASP's mean charges of an element differed by 0.01 e in the median, and by about 0.3 e at most, in perchlorates, where our DFT code's match a calculation with all the electrons."}, "notes": ["Sites are numbered by element in the order of the structure's list, and are given only where an element's atoms differ by 0.05 e or more.", "A Bader charge is not an oxidation state: in a salt it's usually smaller, and in an alloy it also counts how the atoms share the space.", "Our own script averages the atoms' charges, and gives any maximum of the density on a bond between two like atoms of a non-metal or metalloid to those atoms.", "Electrons between the atoms, as in an electride, count as an atom's unless the density has a maximum there."], "structure": {"cell": {"a": 4.986, "c": 23.987}, "sites": [["Ca", "3a", 0, 0, 0], ["Mg", "6c", 0, 0, 0.1451], ["Cu", "3b", 0, 0, 0.5], ["Cu", "6c", 0, 0, 0.3333], ["Cu", "18h", 0.1653, 0.8347, 0.2487]], "relaxed_in": "r²SCAN", "starting_structure": "a calculated one from the Alexandria database"}, "values": {"mean_charges_e": {"Ca": 1.38, "Mg": 1.55, "Cu": -0.5}, "charges_of_unlike_sites_e": {"Cu1": -0.71, "Cu2": -0.27, "Cu3": -0.54}, "mean_basin_volumes_Å3": {"Ca": 12.8, "Mg": 6.4, "Cu": 16.3}}, "ground_state": {"method": "r²SCAN", "program": "our DFT code", "energy_above_hull_meV_per_atom": 0, "magnetic_order": "none"}, "run_times": {"this_property": ["Our DFT code, r²SCAN single point with Bader charges (12 atoms, 500 k-points): 60 s on 4 vCPUs (Intel Xeon)."]}}